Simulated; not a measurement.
{"formula": "Ta4Ir5Sb5", "space_group": "I-4", "property": "relaxed structure and formation energy", "method": {"name": "r²SCAN", "program": "dft", "known_error": "On compounds other than oxides and halides in our tests, it missed measured formation enthalpies by 0.06 eV per atom and volumes by 1.6% on average. Its competing phases and elements may have used any of our builds. Put on one zero, their energies agreed within 0.13 meV per atom in nine of ten, but about one magnetic run in fifty ended in another state."}, "notes": ["A learned potential took the relaxation's first steps, and DFT finished it. No distortion of lower symmetry was looked for, except any that an order of spins or orbitals brings, so the crystal may be unstable against one.", "The values with spin–orbit coupling rest on a further run, with no atom moved. All the others leave it out.", "The hull is built from a list of measured and predicted phases of these elements, in the same method. Most of those were relaxed by a learned potential and then loosely by DFT, which in a few left the potential's cell as it was.", "In our tests the cohesive energies of 22 transition metals missed by 0.4 eV per atom on average, and a compound carries its elements' errors in proportion.", "A label such as Ir1 counts that element's sites, in the structure's order.", "The formation energy is relative to bcc Ta, fcc Ir and rhombohedral Sb.", "Our list of phases has no other structure of this formula, so none was compared."], "caution": "Some of these results are doubtful; see the notes after them.", "values": {"formation_energy_eV_per_atom": -0.583, "energy_above_hull_meV_per_atom": 0, "cohesive_energy_eV_per_atom": 6.31, "band_gap_eV": 1.13, "gap_is_direct": false, "least_direct_gap_eV": 1.58, "density_g_per_cm3": 12.93, "volume_Å3_per_atom": 21.04, "magnetic_order": "none", "formation_energy_with_spin_orbit_eV_per_atom": -0.577, "band_gap_with_spin_orbit_eV": 1.12, "least_direct_gap_with_spin_orbit_eV": 1.48, "dimensions_of_bonding": 3, "is_polar": false, "nearest_neighbours_Å": {"Ta–Ir": 2.58, "Ir–Sb": 2.62}, "neighbours": {"Ta": "4 Ir at 2.58 to 2.67 Å and 6 Sb at 3.03 to 3.25 Å", "Ir1": "4 Ta at 2.67 Å and 4 Sb at 2.75 Å", "Ir2": "3 Ta (1 at 2.58, 1 at 2.62 and 1 at 2.63 Å) and 4 Sb at 2.62 to 2.73 Å", "Sb1": "4 Ir at 2.73 Å and 4 Ta at 3.09 Å", "Sb2": "4 Ir at 2.62 to 2.75 Å and 5 Ta at 3.03 to 3.25 Å"}, "lowest_mixture_of_other_formulas": [{"formula": "IrSb3", "space_group": "Im-3", "share_of_atoms": 0.476, "formation_energy_eV_per_atom": -0.403, "structure_is_from": "the Materials Project"}, {"formula": "TaIr", "space_group": "Cmcm", "share_of_atoms": 0.429, "formation_energy_eV_per_atom": -0.652, "structure_is_by_analogy": true}, {"formula": "Ta3Ir", "space_group": "Pm-3n", "share_of_atoms": 0.095, "formation_energy_eV_per_atom": -0.542, "structure_is_by_analogy": true}], "energy_above_that_mixture_meV_per_atom": -60}, "structure": {"cell": {"a": 9.732, "c": 6.221}, "sites": [["Ta", "8g", 0.0974, 0.1983, 0.2538], ["Ir", "2a", 0, 0, 0], ["Ir", "8g", 0.1089, 0.715, 0.4758], ["Sb", "2c", 0, 0.5, 0.25], ["Sb", "8g", 0.089, 0.2185, 0.7572]], "relaxed_in": "r²SCAN", "before_relaxation": {"source": "a calculated one from the Open Quantum Materials Database", "space_group": "I-4", "cell": {"a": 9.793, "c": 6.256}, "sites": [["Ta", "8g", 0.0974, 0.1982, 0.254], ["Ir", "2a", 0, 0, 0], ["Ir", "8g", 0.1088, 0.7151, 0.4755], ["Sb", "2c", 0, 0.5, 0.25], ["Sb", "8g", 0.0887, 0.2189, 0.7579]]}}, "notes_on_the_results": {"notes": ["The TaIr in the mixture lies 11 meV per atom below a measured form, which is in space group Pmma (COD 1523600).", "The relaxed crystal is itself among the listed phases, one from OQMD.", "No moments survive from a start with parallel spins.", "The band gap is indirect, from the zone-boundary point k = (0.5, 0, 0.5) to the zone-boundary point k = (0.5, 0.5, 0). The least direct gap lies at the zone-boundary point k = (0.5, 0.5, 0). Here k is in the reciprocal axes of the conventional cell.", "Without spin–orbit coupling, a narrow gap in r²SCAN of a compound of Sb, Te, Hg or Tl can be too wide as well as too narrow."]}, "run_times": {"relaxation_and_ground_state": ["The learned potential PET-MAD, first guess at the structure, which DFT may not use (14 atoms): 20 s on 4 vCPUs (AMD EPYC).", "r²SCAN single point, 3 runs (14 atoms): from 10 s (24 k-points) to 25 s (160 k-points) on 4 vCPUs (AMD EPYC), summing to 54 s.", "r²SCAN relaxation (14 atoms, 32 k-points, 5 steps): 17 s on 4 vCPUs (AMD EPYC).", "r²SCAN single point with band energies, 2 runs (14 atoms, 32 k-points): 27 s (bands at 46 k-points) and 30 s (bands at 37 k-points) on 4 vCPUs (AMD EPYC).", "r²SCAN+SOC single point with band energies (14 atoms, 24 k-points, bands at 9 k-points): 17 s on 16 vCPUs (AMD EPYC).", "Together these used 14 vCPU-minutes."]}}